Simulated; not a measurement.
{"formula": "YBO3", "space_group": "P-1", "property": "lattice thermal conductivity", "of": {"temperature_K": 300}, "method": {"name": "the phonons' Boltzmann equation with three-phonon, four-phonon and isotope scattering, and wave-like tunnelling between branches, on forces from r²SCAN", "program": "The DFT code, phono3py 4.13 and FourPhonon 1.3, with our own scripts for the force constants", "known_error": "In our test of r²SCAN near 300 K on 44 crystals that are bonded in three dimensions, it lay typically 13% above single crystals' measured values and 50% above polycrystals', and one in ten was off by a factor of 2."}, "notes": ["The crystal is taken as perfectly ordered, and any mixing of its elements on one kind of site, as in a solid solution, would usually lower the conductivity, and greatly if their masses differ widely.", "The conductivity is a mean over directions, for the perfect lattice as it is at 0 K, whether or not that survives to this temperature.", "The force constants were fitted to the forces in 142 randomly displaced supercells, with Born charges found by perturbation theory with r²SCAN.", "The strongest bonds set the cubic forces' share, which says little of a loosely held atom.", "The carriers' medians are weighted by the heat that each mode carries, and that of the free path needn't be the product of the other two. These medians follow whichever modes still carry the heat, so more scattering can raise them.", "Branches are counted from the lowest at each wavevector.", "The phonons' mesh has 343 wavevectors, and a listed mode's share of the heat is that of all its equivalent wavevectors together. The modes nearest Γ also stand for the longer waves that the mesh misses, so their shares, and those of the lowest frequencies, depend on the mesh.", "Tunnelling between branches is in the conductivity, and is left out of the shares of the heat and of the medians.", "An element's sites are numbered in the order in which the structure lists them.", "Wavevectors q are in the reciprocal axes of the conventional cell.", "The remaining notes are on the crystal's structure and ground state.", "The gap in r²SCAN is typically 20 to 30% too narrow, by our tests."], "structure": {"cell": {"a": 6.132, "b": 6.361, "c": 6.36, "alpha": 92.44, "beta": 107.81, "gamma": 107.58}, "sites": [["Y", "2i", 0.0507, 0.2699, 0.3399], ["Y", "2i", 0.4412, 0.8182, 0.2215], ["B", "2i", 0.0213, 0.2388, 0.785], ["B", "2i", 0.4828, 0.2788, 0.2664], ["O", "2i", 0.0392, 0.775, 0.027], ["O", "2i", 0.0897, 0.6446, 0.3699], ["O", "2i", 0.1531, 0.1255, 0.7179], ["O", "2i", 0.3693, 0.1282, 0.3852], ["O", "2i", 0.3832, 0.7957, 0.8396], ["O", "2i", 0.4391, 0.474, 0.2573]], "relaxed_in": "r²SCAN", "starting_structure": "a guess, made by putting other elements into another crystal's structure, and relaxing or resizing it with learned potentials"}, "values": {"conductivity_W_per_m_K": 3.5, "conductivity_by_axis_W_per_m_K": {"a": 3.8, "b": 4.0, "c": 3.5}, "principal_conductivities_W_per_m_K": [2.6, 3.4, 4.5], "isotopically_pure_conductivity_W_per_m_K": 3.5, "conductivity_in_100_nm_grains_W_per_m_K": 2.8, "conductivity_by_axis_within_one_100_nm_grain_W_per_m_K": {"a": 3.1, "b": 3.1, "c": 2.9}, "frequency_below_which_heat_is_carried_in_100_nm_grains_cm-1": {"50%": 83, "90%": 229}, "percent_of_heat_by_the_lowest_three_branches_in_100_nm_grains": 64, "lattice_thermal_diffusivity_mm2_per_s": 1.4, "isochoric_heat_capacity_MJ_per_m3_K": 2.42, "heat_carriers": {"median_free_path_nm": 17, "median_speed_km_per_s": 3.3, "median_lifetime_ps": 3.9, "percent_of_heat_capacity_that_carries_half_the_heat": 0.88}, "frequency_below_which_heat_is_carried_cm-1": {"50%": 77, "90%": 207}, "percent_of_heat_by_frequency_cm-1": {"0 to 50": 20, "50 to 100": 46, "100 to 150": 14, "150 to 200": 8, "200 to 250": 4, "250 to 300": 2, "over 300": 4}, "percent_of_heat_by_branch": {"1": 22, "2": 27, "3": 22, "4": 3, "5": 2, "6": 3, "7 to 60": 21}, "modes_that_carry_the_most_heat": [{"branch": 3, "at": "q = (0, 1/7, 0)", "equivalent_wavevectors": 2, "frequency_cm-1": 61, "speed_km_per_s": 7.7, "lifetime_ps": 9.2, "percent_of_heat": 3.5}, {"branch": 3, "at": "q = (1/7, 0, 0)", "equivalent_wavevectors": 2, "frequency_cm-1": 54, "speed_km_per_s": 7.4, "lifetime_ps": 9.4, "percent_of_heat": 3.3}, {"branch": 1, "at": "q = (0, 1/7, 0)", "equivalent_wavevectors": 2, "frequency_cm-1": 23, "speed_km_per_s": 2.9, "lifetime_ps": 54, "percent_of_heat": 2.8}, {"branch": 3, "at": "q = (1/7, −1/7, 0)", "equivalent_wavevectors": 2, "frequency_cm-1": 79, "speed_km_per_s": 7.8, "lifetime_ps": 6.4, "percent_of_heat": 2.6}, {"branch": 2, "at": "q = (1/7, 0, 0)", "equivalent_wavevectors": 2, "frequency_cm-1": 30, "speed_km_per_s": 3.6, "lifetime_ps": 22, "percent_of_heat": 1.9}, {"branch": 2, "at": "q = (1/7, −1/7, 0)", "equivalent_wavevectors": 2, "frequency_cm-1": 43, "speed_km_per_s": 4.5, "lifetime_ps": 14, "percent_of_heat": 1.9}, {"branch": 3, "at": "q = (0, 0, 1/7)", "equivalent_wavevectors": 2, "frequency_cm-1": 58, "speed_km_per_s": 7.2, "lifetime_ps": 5.6, "percent_of_heat": 1.8}, {"branch": 2, "at": "q = (0, 1/7, 0)", "equivalent_wavevectors": 2, "frequency_cm-1": 29, "speed_km_per_s": 3.6, "lifetime_ps": 23, "percent_of_heat": 1.8}], "heat_capacity_weighted_anharmonic_linewidth_percent_of_frequency": 2.4, "cubic_forces_at_classical_thermal_displacements_percent_of_harmonic": 13, "four_phonon_percent_of_heat_carrying_phonons_scattering": 10, "tunnelling_percent_of_conductivity": 13}, "ground_state": {"method": "r²SCAN", "program": "dft", "energy_above_hull_meV_per_atom": 23, "magnetic_order": "none"}, "notes_on_the_results": {"notes": ["The direction of the lowest principal value lies 31° from the normal to b and c.", "The conductivity would be 10% higher without four-phonon scattering, and unchanged in the relaxation-time approximation.", "Our own correction for the longest sound waves, which phono3py's mesh samples poorly, gives 14% of the conductivity.", "The grains' walls are taken to scatter every phonon. The conductivity in grains includes 0.47 W/(m K) of tunnelling, which was calculated again with the walls' scattering added to the modes' widths. The values by axis within one grain include tunnelling.", "Tunnelling isn't calculated again for the mean values without four-phonon scattering and with one isotope of each element, but is held at 0.46 W/(m K).", "By the fitted force constants, the lowest optical mode at Γ is 100 cm⁻¹, with 72% of its kinetic energy on Y (50% on Y1 and 21% on Y2) and 25% on O (12% on O6); and the lowest mode of the waves that double the cell, at q = (0, 1/2, 0), is 60 cm⁻¹, with 69% of its kinetic energy on Y (40% on Y1 and 29% on Y2) and 25% on O. A mode can be low because its atoms are heavy, so these shares needn't show which atom is held most loosely.", "A separate calculation of its harmonic spectrum, by frozen waves, found no imaginary mode at its own wavevectors.", "The remaining notes are on the crystal's structure and ground state.", "The crystal lies 23 meV per atom above another structure of this formula, one from the Materials Project in space group Cmcm."]}, "run_times": {"this_property": ["Drawing of randomly displaced supercells: 4 s on 4 vCPUs (AMD EPYC).", "r²SCAN single point, 124 runs: from 5 s to 35 s (both of those: 80 atoms, 4 k-points) on 16 vCPUs (Intel Xeon), summing to 25 min.", "r²SCAN single point, 22 runs: from 14 s (60 atoms, 4 k-points) to 23 s (100 atoms, 2 k-points) on 4 vCPUs (Intel Xeon), summing to 6.2 min.", "r²SCAN DFPT permittivity and Born charges with their ground state (20 atoms, 48 k-points, further k-points of its own for the field's response): 13 s on 16 vCPUs (Intel Xeon).", "phono3py and FourPhonon, phonon Boltzmann transport with three-phonon scattering and randomly sampled four-phonon processes, after a fit of force constants to given forces (20 atoms, 343 three-phonon q-points): 19 min on 16 vCPUs (AMD EPYC).", "Together these used 12 vCPU-hours."]}}